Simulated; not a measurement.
{"formula": "KSCN", "space_group": "Pbcm", "property": "lattice thermal conductivity", "of": {"temperature_K": 300}, "method": {"name": "the phonons' Boltzmann equation with three-phonon, four-phonon and isotope scattering, and wave-like tunnelling between branches, on forces from r²SCAN", "program": "The DFT code, phono3py 4.13 and FourPhonon 1.3, with our own scripts for the force constants", "known_error": "In our tests near 300 K, some in PBEsol, crystals that were too anharmonic for this method or had imaginary modes came out at 0.3 to 4 times the measured value."}, "notes": ["The crystal is taken as perfectly ordered, and any mixing of its elements on one kind of site, as in a solid solution, would usually lower the conductivity, and greatly if their masses differ widely.", "Wavevectors q are in the reciprocal axes of the conventional cell.", "The remaining notes are on the crystal's structure and ground state.", "The gap in r²SCAN is typically 20 to 30% too narrow, by our tests."], "caution": "Some of these results are doubtful; see the notes after them.", "structure": {"cell": {"a": 6.696, "b": 6.665, "c": 7.517}, "sites": [["K", "4c", 0.1967, 0.25, 0], ["C", "4d", 0.2313, 0.7102, 0.25], ["N", "4d", 0.1104, 0.5813, 0.25], ["S", "4d", 0.3975, 0.8887, 0.25]], "relaxed_in": "r²SCAN", "starting_structure": "a calculated one from the Materials Project"}, "values": {"conductivity_W_per_m_K": null}, "ground_state": {"method": "r²SCAN", "program": "dft", "energy_above_hull_meV_per_atom": 34, "magnetic_order": "none"}, "notes_on_the_results": {"notes": ["The conductivity isn't settled, since the calculation gives its phonons a mean width of 15.1% of their frequencies, counting none as over 100%, which is too wide for the method, whose limit is 8%. That width may be the method's error, since the crystal has stiff bonds, with phonons up to 2096 cm⁻¹, and where such bonds swing, as in a molecular ion, this method can overstate four-phonon scattering. Without four-phonon scattering, whose calculated rates are unsure once they are so high, the mean width would be 4.2%. The fitted force constants give no imaginary phonon.", "The solution itself came to 0.83 W/(m K), as a mean over directions. That and the figures below may be far off, and count as no values. In our tests, crystals that were too anharmonic mostly came out at 0.4 to 0.9 times their measured conductivities, but CuI at 4 times. The force constants were fitted to the forces in 86 randomly displaced supercells, with Born charges found by perturbation theory with r²SCAN.", "By direction, the solution came to 0.88 W/(m K) along a, 1.08 along b and 0.52 along c.", "The heat capacity is 1.55 MJ/(m³ K). In displacements as large as classical thermal motion's, the cubic forces are 20% of the harmonic ones. The strongest bonds set that figure, which says little of a loosely held atom. Over all the modes, most of which carry little heat, the phonons' widths are on average 15.1% of their frequencies, and would be 4.2% without four-phonon scattering. Four-phonon collisions make 34% of the scattering of those that carry the heat.", "Half of the heat is carried by phonons below 43 cm⁻¹, and nine tenths below 100, in a spectrum that reaches 2096 and whose widest gap runs from 795 to 2072. Half is carried by free paths of over 5.2 nm, in modes that hold 0.95% of the heat capacity. Half is carried by phonons that are faster than 2.3 km/s, and half by those that live longer than 1.9 ps. These medians follow whichever modes still carry the heat, so more scattering can raise them. Those figures are of the mean over directions. In the worst one, half of the heat is carried by modes that hold 0.45% of the heat capacity, and the carriers' velocities have a median component that way of 1.7 km/s, and their lifetimes a median of 2.3 ps. In the best, those are 0.69%, 1.9 km/s and 1.5 ps.", "By frequency, in steps of 20 cm⁻¹ from zero, the shares of the heat are 10, 35, 24, 11, 9 and 6%, with 4% above 120. By branch, counted from the lowest at each wavevector, the first 6 carry 20, 24, 28, 1, 3 and 3%, and the other 42 together 21%.", "These are the 8 modes with the largest shares of the heat on this mesh of 567 wavevectors, each with its number of equivalent wavevectors, its frequency, speed and lifetime, and their joint share: branch 3 at q = (0, 0, 1/7), ×2, 23 cm⁻¹, 3.6 km/s, 15 ps, 3.6%; branch 3 at q = (0, 1/9, 0), ×2, 25 cm⁻¹, 4.5 km/s, 11 ps, 3.4%; branch 3 at q = (1/9, 1/9, 0), ×4, 39 cm⁻¹, 4.8 km/s, 5.2 ps, 3.3%; branch 3 at q = (1/9, 0, 0), ×2, 24 cm⁻¹, 4.2 km/s, 9.7 ps, 2.8%; branch 1 at q = (1/9, 0, 1/7), ×4, 20 cm⁻¹, 2.3 km/s, 16 ps, 2.7%; branch 3 at q = (1/9, 1/9, 1/7), ×8, 42 cm⁻¹, 4.3 km/s, 2.6 ps, 2.6%; branch 1 at q = (0, 1/9, 1/7), ×4, 20 cm⁻¹, 2.4 km/s, 14 ps, 2.4%; branch 2 at q = (1/9, 0, 0), ×2, 17 cm⁻¹, 3.1 km/s, 12 ps, 1.9%. The modes nearest Γ also stand for the longer waves that the mesh misses, so their shares, and those of the lowest frequencies, depend on the mesh. The four-phonon rates are sampled at random, so the lifetime and share of a mode that is scattered mostly that way can be far off.", "It would be 46% higher without four-phonon scattering, the same with one isotope of each element, and the same by relaxation times. Tunnelling between modes gives 43% of it, or 0.36 W/(m K), which is left out of the shares of the heat above. Our own correction for the longest sound waves, which phono3py's mesh samples poorly, gives 8% of the conductivity. In grains of 100 nm, whose walls scatter every phonon, it is 0.77 W/(m K), or 93% as much. That includes 0.36 W/(m K) of tunnelling, which was calculated again with the walls' scattering added to the modes' widths. Of the heat in those grains, tunnelling aside, half is carried below 47 cm⁻¹ and nine tenths below 103, and the lowest three branches carry 69%. With tunnelling, the conductivity within such a grain is 0.83 W/(m K) along a, 1.02 along b and 0.47 along c. Tunnelling isn't calculated again for the mean values without four-phonon scattering and with one isotope of each element, but is held at 0.36 W/(m K).", "By the fitted force constants, the lowest optical mode at Γ is 69 cm⁻¹, moving the atoms mostly along c, with 71% of its kinetic energy on S and 20% on K; and the lowest mode of the waves that double the cell, at q = (0, 0, 1/2), is 43 cm⁻¹, moving the atoms mostly along a, with 42% of its kinetic energy on K, 32% on S, 14% on N and 12% on C. A mode can be low because its atoms are heavy, so these shares needn't show which atom is held most loosely.", "At 300 K its phonons are strongly damped. Heat then also shifts their frequencies, which is left out, and can change the value by a third or more. The widths and the four-phonon share may be too high, and the conductivity too low, since the crystal has stiff bonds, with phonons up to 2096 cm⁻¹, and where such bonds swing, as in a molecular ion, this method can overstate four-phonon scattering.", "A separate calculation of its harmonic spectrum, by frozen waves, found no imaginary mode at its own wavevectors."]}, "run_times": {"this_property": ["Drawing of randomly displaced supercells: 3 s on 4 vCPUs (AMD EPYC).", "r²SCAN single point, 72 runs: from 6 s (80 atoms, 2 k-points) to 18 s (80 atoms, 2×2×2 k-mesh) on 16 vCPUs (AMD EPYC), summing to 12 min.", "r²SCAN single point, 18 runs: from 15 s to 21 s (both of those: 48 atoms, 4 k-points) on 4 vCPUs (AMD EPYC), summing to 5.6 min.", "r²SCAN DFPT permittivity and Born charges with their ground state (16 atoms, 36 k-points, further k-points of its own for the field's response): 12 s on 16 vCPUs (AMD EPYC).", "phono3py and FourPhonon, phonon Boltzmann transport with three-phonon scattering and randomly sampled four-phonon processes, after a fit of force constants to given forces (16 atoms, 567 three-phonon q-points): 3.3 min on 16 vCPUs (AMD EPYC).", "Together these used 4.6 vCPU-hours."]}}